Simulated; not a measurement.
{"formula": "MnVO3", "space_group": "Pnma", "property": "electric field gradients and quadrupole couplings", "method": {"name": "r²SCAN+U (U = 1.7 eV on Mn and 1 eV on V)", "program": "dft", "known_error": "In our tests on 74 crystals, none a known magnet or with a U, 83 quadrupole couplings lay typically 10% from the measured ones, but small ones can be far off, and in four salts with nearly degenerate d orbitals Fe's Mössbauer splittings were mostly 1.6 to 3 times too large."}, "notes": ["The gradients are for atoms at rest. Vzz is the tensor's principal value of largest size. A coupling is the size of eQVzz/h, for the isotope's tabulated quadrupole moment Q (Stone, IAEA, INDC(NDS)-0833, 2021). A site's number counts its element's sites in the structure's order.", "The remaining notes are on the crystal's structure and ground state.", "A real form can lie above another if it is made at high pressure or temperature. DFT can also misrank two forms, as r²SCAN puts rutile above anatase, and hcp Co above bcc.", "In our tests on oxides, the gap in r²SCAN with a U missed measured ones by 0.5 eV on average, and was about as often too wide as too narrow.", "r²SCAN+U can choose the wrong magnetic order, or give one to a crystal that really has none."], "caution": "Some of these results are doubtful; see the notes after them.", "structure": {"cell": {"a": 5.212, "b": 7.501, "c": 5.118}, "sites": [["Mn", "4c", 0.0483, 0.25, 0.4932], ["V", "4a", 0, 0, 0], ["O", "4c", 0.4509, 0.25, 0.61], ["O", "8d", 0.2023, 0.5574, 0.6798]], "relaxed_in": "r²SCAN+U (U = 1.7 eV on Mn and 1 eV on V)", "starting_structure": "a calculated one from the Materials Project"}, "values": {"sites": {"Mn": {"Vzz_1e21_V_per_m2": -3.7, "asymmetry": 0.69, "isotope": "55Mn", "quadrupole_coupling_size_MHz": 29.5, "highest_NQR_line_MHz": 8.22}, "V": {"Vzz_1e21_V_per_m2": -2.86, "asymmetry": 0.82, "Vzz_axis": "towards a neighbouring O", "isotope": "51V", "quadrupole_coupling_size_MHz": 3.59, "highest_NQR_line_MHz": 0.715}, "O1": {"Vzz_1e21_V_per_m2": 3.45, "asymmetry": 0.26, "isotope": "17O", "quadrupole_coupling_size_MHz": 2.14, "highest_NQR_line_MHz": 0.633}, "O2": {"Vzz_1e21_V_per_m2": 2.26, "asymmetry": 0.32, "isotope": "17O", "quadrupole_coupling_size_MHz": 1.4, "highest_NQR_line_MHz": 0.412}}}, "ground_state": {"method": "r²SCAN+U", "program": "dft", "energy_above_hull_meV_per_atom": 57, "magnetic_order": "antiferromagnetic"}, "notes_on_the_results": {"notes": ["By Löwdin's projections, V's d orbitals hold 3.19 electrons, and dxy + dx²−y² − (dxz + dyz)/2 − dz² is −0.30, with z along the axis of Vzz. These counts move charge from anions to cations, so they compare only between sites with like neighbours, and to about 0.03 electron. A positive imbalance makes Vzz more positive, but uneven p orbitals, which aren't counted, often outweigh it.", "The gradients are those of the magnetic state, whose order, uneven filling of the orbitals or slight distortion can give a site a gradient or an asymmetry that the structure's symmetry forbids. Where it makes a site's atoms differ, the largest is given. Vzz runs from −2.00 to +2.26 at O2. An NQR line leaves out the hyperfine field of that order, which would split it.", "Where the asymmetry is near 1, Vzz's sign and axis say little.", "The remaining notes are on the crystal's structure and ground state.", "Another structure of this formula, one from OQMD in space group P-1, lies 46 meV per atom below the crystal.", "In its magnetic order, a distortion shifts atoms by up to 0.07 Å, which is averaged out in the structure that is given.", "The electrons with a U may settle in several states, and this is the lowest that a search found in this cell."]}, "run_times": {"this_property": ["r²SCAN+U single point with electric field gradients (20 atoms, 200 k-points, spin-polarised): 32 s on 16 vCPUs (AMD EPYC).", "r²SCAN+U single point (20 atoms, 200 k-points, spin-polarised): 53 s on 16 vCPUs (AMD EPYC).", "Together these used 23 vCPU-minutes."]}}